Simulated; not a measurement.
{"formula": "(O2)RhF6", "space_group": "P-1", "property": "magnetic ground state among collinear orders", "method": {"name": "r²SCAN+rVV10", "program": "dft", "known_error": "On oxides and halides that come out as metals without a U in our tests, it told rightly whether a magnet has a net moment or is an antiferromagnet in 25 of 44, and gave moments to 32 of 38 that have no magnetic order. Its competing phases and elements may have used any of our builds. Put on one zero, their energies agreed within 0.13 meV per atom in nine of ten, but about one magnetic run in fifty ended in another state."}, "notes": ["The moments are spins alone, and a site's is that within a sphere whose radius is about 0.4 of its atom's shortest bond. That holds only a third to three quarters of a 4d or 5d ion's spin.", "A label such as F1 counts that element's sites, in the structure's order.", "r²SCAN+rVV10 can give a metal moments that are too large, or that the real one lacks, and can choose the wrong order."], "caution": "Some of these results are doubtful; see the notes after them.", "values": {"magnetic_order": "ferrimagnetic", "kind_of_order_is_decided_in_this_method": true, "net_moment_μB_per_formula_unit": 1.0, "magnetisation_T": 0.098, "site_moments_μB": {"Rh": 1.2, "O": -0.45, "F1": 0.18, "F2": 0.17, "F3": 0.17}, "spin_polarisation_at_fermi_level_percent": -100, "whole_band_gap_of_the_insulating_spin_eV": 3.42, "list_of_orders": [{"order": "parallel spins on Rh with O opposed", "energy_meV_per_magnetic_atom": 0}, {"order": "spins opposed in all of the Rh–Rh pairs at 4.80 Å, all at 4.83 Å and none at 5.18 Å", "energy_meV_per_magnetic_atom": 14.4}, {"order": "spins opposed in none of the Rh–Rh pairs at 4.80 Å, all at 4.83 Å and none at 5.18 Å", "energy_meV_per_magnetic_atom": 45}, {"order": "spins opposed in all of the Rh–Rh pairs at 4.80 Å, none at 4.83 Å and none at 5.18 Å", "energy_meV_per_magnetic_atom": 49}]}, "structure": {"cell": {"a": 4.801, "b": 4.832, "c": 5.178, "alpha": 91.05, "beta": 90.39, "gamma": 99.62}, "sites": [["Rh", "1a", 0, 0, 0], ["O", "2i", 0.576, 0.6064, 0.5174], ["F", "2i", 0.1126, 0.7147, 0.8101], ["F", "2i", 0.1284, 0.8571, 0.2973], ["F", "2i", 0.3486, 0.2211, 0.9569]], "relaxed_in": "r²SCAN+rVV10", "starting_structure": "a calculated one from the Materials Project"}, "ground_state": {"method": "r²SCAN+rVV10", "program": "dft", "energy_above_hull_meV_per_atom": 0}, "notes_on_the_results": {"notes": ["By their coarse meshes of k-points, the list's energies can be several meV off.", "The polarisation is averaged over about 0.1 eV, and is negative since it favours the minority spin.", "The crystal's relaxation moved far from the starting structure.", "This is the lowest state found from 55 collinear starts. The list's distances and energies, per Rh, are from rougher runs with fewer k-points, on one structure close to the final one. With the two compared states relaxed and with the full k-points, the best other state whose large spins aren't parallel lies 10.3 meV per Rh higher. Spins are opposed in all of the contacts between its O₂ radicals and their nearest Rh atoms, at 3.53 Å. In the list, each spin on O was started as it lies to its nearest metal spin in this state, unless it has other directions. Spins are parallel on the metal atoms, but some on O are opposed to them, so it's in effect a ferrimagnet. The list leaves out further states.", "It is a half-metal, with its gap in the majority spin. The crystal's O₂ or O₃ groups have unpaired electrons, which r²SCAN+rVV10 spreads into a band. The superoxides of K, Rb and Cs are really insulators (Kováčik et al., 2012, arXiv:1206.1423), and this crystal may well be one too.", "The ground state leaves out spin–orbit coupling, which is strong on Rh, and can change or remove the moments, and with them the order and any gap."]}}